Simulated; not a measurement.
{"material": "amorphous Sb₃₃Ge₃₂Te₃₅", "nominal_atomic_percent": {"Ge": 32.0, "Sb": 33.0, "Te": 35.0}, "how_its_cells_were_made": "A learned potential (a NEP) cooled 6 melts of about 100 atoms (starting temperature 1200 K) at 0.7 K/ps, under 0.3 GPa, and another, PET-MAD, annealed them. VASP, in r²SCAN+rVV10 without spin, then relaxed each glass's atoms and volume at 0 K. The melts were cooled under a load, which was chosen to bring six trial glasses near their measured densities. So fast a quench leaves more disorder than a real glass has, and the composition may really crystallise or unmix.", "cell": "Number 5 of 6. One cell's values scatter about the glass's.", "atoms_in_the_cell": {"Ge": 31, "Sb": 32, "Te": 34}, "structure": {"method": "A learned potential's quench, last relaxed in r²SCAN+rVV10 by our DFT code.", "cubic_cell_side_angstrom": 14.496, "positions_angstrom": {"Ge": [[2.59, 1.42, 6.9], [0.95, 12.24, 7.47], [6.54, 1.11, 7.05], [5.95, 9.78, 11.35], [4.45, 14.36, 7.39], [10.67, 12.44, 10.05], [7.4, 0.16, 12.65], [12.0, 4.74, 7.88], [8.1, 4.22, 9.23], [2.16, 4.15, 0.57], [7.84, 4.12, 12.41], [13.87, 6.41, 13.39], [7.35, 2.14, 10.86], [9.76, 3.87, 7.39], [5.89, 3.44, 6.39], [1.8, 12.74, 5.2], [3.22, 8.96, 5.68], [8.07, 1.54, 2.97], [9.47, 9.41, 1.6], [2.74, 9.66, 3.31], [4.15, 13.45, 9.8], [8.06, 0.68, 8.94], [5.09, 9.81, 2.18], [4.7, 1.01, 13.99], [9.62, 4.1, 4.86], [12.53, 14.14, 10.27], [13.74, 10.17, 10.52], [10.57, 0.92, 0.55], [3.08, 0.56, 1.29], [14.08, 14.16, 8.27], [8.26, 12.75, 9.42]], "Sb": [[6.67, 14.22, 0.76], [4.83, 2.85, 10.27], [5.2, 4.87, 12.29], [3.24, 3.99, 6.53], [11.85, 11.35, 13.91], [0.07, 11.21, 12.92], [6.79, 8.8, 4.24], [11.37, 12.85, 3.93], [6.33, 12.52, 11.23], [3.55, 5.9, 2.62], [8.23, 11.23, 7.18], [13.48, 7.04, 5.44], [7.27, 8.15, 13.12], [1.16, 0.77, 4.72], [5.74, 8.45, 9.09], [1.22, 7.51, 2.8], [4.49, 12.82, 5.12], [11.12, 1.94, 10.83], [4.79, 6.9, 5.1], [6.28, 5.68, 7.88], [4.84, 3.53, 0.28], [0.83, 11.51, 3.02], [4.55, 10.52, 7.47], [2.54, 11.28, 9.42], [5.21, 11.71, 0.13], [8.17, 7.12, 2.28], [3.21, 0.84, 11.59], [8.66, 8.82, 8.66], [10.56, 6.49, 3.91], [11.17, 5.02, 14.03], [2.76, 7.01, 11.86], [13.55, 10.32, 7.42]], "Te": [[9.95, 13.95, 12.72], [4.36, 0.81, 3.61], [1.18, 1.59, 9.08], [3.25, 6.2, 9.24], [13.75, 4.25, 5.99], [11.96, 8.97, 0.92], [8.64, 3.83, 0.39], [12.39, 2.46, 13.6], [11.97, 7.34, 7.86], [8.32, 10.58, 14.03], [1.03, 8.21, 0.08], [7.04, 3.92, 4.08], [10.97, 12.08, 7.35], [12.63, 13.6, 1.43], [12.96, 4.0, 10.15], [11.04, 10.04, 11.13], [10.72, 2.1, 3.49], [5.07, 7.77, 0.41], [2.1, 3.91, 3.98], [7.77, 14.37, 5.12], [1.2, 8.07, 7.12], [8.42, 7.05, 6.42], [3.57, 10.05, 12.35], [0.88, 1.82, 1.04], [9.01, 11.45, 3.21], [9.32, 5.79, 10.99], [1.19, 4.49, 12.56], [10.36, 1.33, 7.83], [14.2, 13.97, 12.28], [2.53, 12.59, 0.71], [12.94, 10.42, 4.49], [13.14, 0.58, 6.0], [12.38, 5.3, 2.06], [14.4, 7.59, 10.97]]}}, "density": {"method": "The volume that VASP's r²SCAN+rVV10 gave after the learned potential's quench.", "known_error": "It was about 4% under the measured density in 32 chalcogenide glasses and films.", "g_per_cm3": 5.72}, "thermal_conductivity": {"method": "Calculated by the harmonic theory of Allen and Feldman, in r²SCAN+rVV10 without spin, by our plane-wave PAW DFT code. That relaxed the cell's atoms again at its volume, to 0.003 eV/Å, and found its force constants by perturbation theory, at 300 eV and Γ. They were interpolated to 4×4×4 wavevectors. The long-ranged forces of the Born charges are left out in this cell, and the levels there are smeared by 0.05 eV. A mode's diffusivity sums its couplings to the others by the heat flux, and we gave that sum's delta function a Gaussian's standard deviation of 0.33 meV, which is four spacings of the lower half of the modes. The modes have Bose–Einstein statistics, and the structure is frozen at every temperature. Anharmonicity, the long free paths of sound waves, any electrons' heat and a film's interfaces are left out.", "known_error": "It usually reads low, and it failed its check on changes. For about 35 chalcogenide glasses and films at room temperature, it gave a median of about 0.75 of the measured value, and 0.6 to 1.15 for eight in ten. Most bulk selenides read about 0.7, as did Ge₂Sb₂Te₅, the best-measured film, while one laboratory's films and two Te-rich glasses mostly read high. It followed the changes among bulk Ge–Ga–Se glasses, but among like tellurides it did worse than assuming none. Other temperatures are unchecked, and many such glasses soften or crystallise below 600 K.", "at_300_k_w_per_m_k": 0.16, "along_x_y_and_z_at_300_k_w_per_m_k": [0.161, 0.151, 0.17], "by_temperature_w_per_m_k": {"100 K": 0.15, "150 K": 0.156, "200 K": 0.159, "250 K": 0.16, "300 K": 0.16, "400 K": 0.161, "500 K": 0.161, "600 K": 0.162}, "notes_on_the_results": {"cautions": ["Its response to a field was very uneven, or off by over 10% by the program's estimate, so it was run again without the field."]}}, "run_times": ["r²SCAN+rVV10 relaxation, perturbation theory with a field and Allen–Feldman sums in our DFT code (97 atoms): 1,815 s on 16 vCPUs (AMD EPYC).", "r²SCAN+rVV10 relaxation, perturbation theory and Allen–Feldman sums in our DFT code (97 atoms): 826 s on 16 vCPUs (AMD EPYC)."]}